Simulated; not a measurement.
{"formula": "TiS2", "space_group": "P-3m1", "property": "relaxed structure and ground state", "method": {"name": "r²SCAN0", "program": "dft", "in_general": "The crystal is relaxed with density functional theory in a plane-wave PAW code, using r²SCAN0, a hybrid of r²SCAN with a quarter of exact exchange, with spin. DFT starts from a learned potential's guess (PET-MAD or PET-OMat) where that lies near the starting structure, and from the starting structure too where the guess goes far. A few collinear magnetic orders are tried wherever a moment survives, and the relaxation keeps the starting symmetry unless such an order lowers it. All this is at 0 K, for perfectly ordered crystals, without zero-point energy, spin–orbit coupling, a Hubbard U or long-range dispersion forces. Here r²SCAN relaxes each crystal first and searches its magnetic orders. r²SCAN0 then relaxes it again on a coarser k-mesh, and its energy is corrected to the usual mesh by the change that r²SCAN shows between the two. In HSE06, where we tested it, that leaves an error of about 2 meV per atom in an insulator, and up to 20 in a metal. Where both functionals give a crystal no moments and a gap of over 0.15 eV, and r²SCAN shows that the coarser mesh displaces its structure, that is corrected in the same way.", "caveats": ["r²SCAN0 is meant for wide gaps. In our tests, those that it put under 5 eV were 0.8 eV too wide on average."]}, "values": {"volume_Å3_per_atom": 20.36, "density_g_per_cm3": 3.04, "formation_energy_eV_per_atom": -1.564, "band_gap_eV": 1.56, "least_direct_gap_eV": 1.97, "magnetic_order": "none"}, "structure": {"cell": {"a": 3.419, "c": 6.033}, "sites": [["Ti", "1a", 0, 0, 0], ["S", "2d", "1/3", "2/3", 0.2299]], "relaxed_in": "r²SCAN0", "starting_structure": "a measured one from the Crystallography Open Database", "before_relaxation": {"space_group": "P-3m1", "cell": {"a": 3.412, "c": 5.695}, "sites": [["Ti", "1a", 0, 0, 0], ["S", "2d", "1/3", "2/3", 0.25]]}}, "measured": ["Measured at an unlisted temperature: a = 3.412 Å and c = 5.695 Å (Ehrlich, Zeitschrift für anorganische und allgemeine Chemie 260, 1, 1949; COD 1537865). The relaxed volume is 6.4% larger. In the measured cell, the relaxed fractional coordinates put every atom within 0.12 Å of its measured place."], "notes_on_the_results": {"notes": ["Relaxed TiS₂: space group P-3m1, 3 atoms in the primitive cell, 20.36 Å³ per atom, 3.04 g/cm³", "Neighbours: Ti has 6 S at 2.41 Å [TiS₆ octahedron]. S has 3 Ti at 2.41 Å. The shortest Ti–Ti distance is 3.42 Å.", "The strongest bonds, judged by their lengths, form layers, and the shortest contact between those is S–S at 3.81 Å.", "Formation energy: −1.564 eV per atom, from ω-Ti (space group P6/mmm, ferrimagnetic in the lowest state that our search found in r²SCAN0, unlike the real metal; r²SCAN0 puts this form 99 meV per atom lower than hcp Ti) and orthorhombic S₈ (space group Fddd).", "Magnetism: no moments. No lower state with moments came from a search in r²SCAN, or from a start with high spins in r²SCAN0.", "r²SCAN had relaxed the crystal to 20.20 Å³ per atom.", "Band gap (r²SCAN0): 1.56 eV, indirect, from Γ to L. The least direct gap is 1.97 eV, at Γ. On this structure r²SCAN's gap is 0.25 eV, and its least direct gap is 0.63 eV. r²SCAN0 is meant for wide gaps. In our tests, those that it put under 5 eV were 0.8 eV too wide on average."]}, "run_times": {"this_calculation": ["r²SCAN single point, 8 runs: from 3 s (3 atoms, 196 k-points, spin-polarised) to 5 s (6 atoms, 144 k-points, spin-polarised, light settings) on 4 vCPUs (AMD EPYC), summing to 28 s.", "r²SCAN relaxation, 2 runs (3 atoms): 5 s (375 k-points, 7 steps) and 5 s (847 k-points, 3 steps) on 4 vCPUs (AMD EPYC).", "r²SCAN0 single point, 3 runs (3 atoms): from 5 s (288 k-points) to 10 s (196 k-points, spin-polarised) on 16 vCPUs (AMD EPYC), summing to 24 s.", "r²SCAN0 single point, 2 runs (3 atoms, 196 k-points): 6 s and 12 s (spin-polarised) on 16 vCPUs (AMD EPYC).", "PBEsol+U single point (3 atoms, 75 k-points, spin-polarised): 2 s on 4 vCPUs (AMD EPYC).", "r²SCAN0 relaxation (3 atoms, 196 k-points, 7 steps): 12 s on 16 vCPUs (AMD EPYC).", "r²SCAN single point with band energies, 2 runs (3 atoms, 405 k-points): 3 s (bands at 21 k-points) and 5 s (bands at 238 k-points) on 4 vCPUs (AMD EPYC).", "Together these used 18 vCPU-minutes."]}}